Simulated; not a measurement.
{"formula": "YPO4", "space_group": "P2_1/c", "property": "refractive index and optical absorption", "method": {"name": "r²SCAN by independent particles, moved to HSE06's gap, without excitons, local fields, phonons or spin–orbit coupling", "program": "dft", "known_error": "In our tests on 54 crystals with direct gaps over 1.2 eV, it missed the refractive index measured below the gap by 3% on average, while Abbe numbers were about a quarter too high, and absorption near the edge was often only half the measured."}, "notes": ["The onsets share the error of HSE06's gap. In our tests on 19 crystals other than halides to which it gave over 6 eV, HSE06 missed the measured gap, mostly an edge of absorption, by 0.65 eV on average, and was usually too narrow.", "The remaining notes are on the crystal's structure and ground state.", "The gap in r²SCAN is typically 20 to 30% too narrow, by our tests."], "values": {"refractive_index_at_long_wavelengths": 1.77, "electronic_permittivity": 3.13, "refractive_index_at_589_nm": 1.79, "refractive_index_at_589_nm_by_polarisation": {"along b": 1.77, "perpendicular to the ab plane": 1.78, "along a": 1.81}, "birefringence_at_long_wavelengths": 0.045, "birefringence_at_589_nm": 0.048, "abbe_number": 70, "onset_of_direct_absorption_at_1_per_μm_eV": 7.83, "onset_above_band_gap_eV": 0.21, "onset_of_direct_absorption_at_10_per_μm_eV": 8.15, "direct_absorption_at_589_nm_per_μm": 0, "efficiency_of_an_ideal_solar_cell_0.5_μm_thick_by_direct_absorption_percent": 0.0}, "measured": ["Measured on YPO4 (xenotime): refractive index 1.72 (at 589 nm, mineral).", "Measured on YPO4 (xenotime, I41/amd): refractive index 1.721 (at 589 nm, in the basal plane).", "Measured on YPO4 (I41/amd): refractive index 1.72.", "Measured on YPO4 (xenotime, I41/amd): refractive index 1.721 (at 589 nm, in the basal plane, natural mineral).", "Measured on YPO4 (xenotime, I41/amd): size of the birefringence 0.095 (at 589 nm).", "Measured on YPO4 (xenotime, I41/amd): size of the birefringence 0.096."], "structure": {"cell": {"a": 6.292, "b": 6.777, "c": 7.912, "beta": 126.18}, "sites": [["Y", "4e", 0.1887, 0.1522, 0.2816], ["P", "4e", 0.311, 0.6603, 0.1981], ["O", "4e", 0.1208, 0.6616, 0.6144], ["O", "4e", 0.1807, -0.0014, 0.7475], ["O", "4e", 0.3447, 0.5993, 0.028], ["O", "4e", 0.4054, 0.2085, 0.1178]], "relaxed_in": "r²SCAN", "starting_structure": "a calculated one from the Materials Cloud three-dimensional crystals database, as copied in the data set Massive Atomic Diversity"}, "ground_state": {"method": "r²SCAN", "program": "dft", "energy_above_hull_meV_per_atom": 38, "magnetic_order": "none"}, "notes_on_the_results": {"notes": ["Every transition is moved up by 1.22 eV, which makes the least direct gap 7.63 eV, as in HSE06. That is also its band gap, to within 0.02 eV.", "The transition across r²SCAN's least direct gap, at Γ, is weak: its Kane energy 2|p|²/m is 0.18 eV, as a mean over polarisations. The first transition at that point whose mean Kane energy is 1 eV or more lies 1.11 eV higher.", "Some polarisation reaches 1 per μm at 7.72 eV, and at 7.88 eV all of them do, a spread of 0.16 eV. The first polarisation lies along b and the last at 8° from c, 90° apart.", "Up to 15 eV, the mean ε₂, smoothed, has a peak of 4.6 at 10.3 eV.", "The remaining notes are on the crystal's structure and ground state.", "The crystal lies 38 meV per atom above another structure of this formula, a measured one (COD 1530427) in space group I4_1/amd."]}, "run_times": {"this_property": ["HSE06 single point with band energies (24 atoms, 3×3×3 k-mesh, bands at 8 k-points): 25 s on 16 vCPUs (AMD EPYC).", "r²SCAN single point with independent-particle optics, 2 runs (24 atoms, 60 k-points): 24 s (1 k-point for the optics, 65 empty bands) and 9.4 min (88 empty bands) on 4 vCPUs (AMD EPYC).", "Together these used 46 vCPU-minutes."]}}